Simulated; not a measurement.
{"formula": "Ta3MoMn2", "space_group": "P4/mmm", "property": "plasma frequency and Fermi velocity", "method": {"name": "r²SCAN", "program": "The DFT code and BoltzTraP2 26.3.1", "known_error": "In our tests on 28 metals, its plasma frequencies missed the measured ones by 13% in the median and were mostly too high, most of all in the magnets Fe and FeSn, at 1.7 and 2.6 times the measured."}, "notes": ["BoltzTraP2 interpolated the bands from 216 irreducible k-points. The sums over the Fermi surface are at 300 K, without spin–orbit coupling. The plasma frequency is Drude's, unscreened. All electrons are taken to have one mean free path λ, which isn't calculated. Correlations that make electrons heavier are left out.", "These are the figures of the magnetic order that is given, and can change much with that order."], "caution": "The crystal's structure or ground state is in some doubt; see the notes after the results.", "values": {"plasma_frequency_eV": 4.83, "rms_fermi_velocity_1e5_m_per_s": 4.84, "resistivity_times_mean_free_path_1e-16_ohm_m2": 11.7, "lowest_plasma_frequency_eV": 3.94, "highest_plasma_frequency_eV": 5.21, "resistivity_times_mean_free_path_along_best_axis_1e-16_ohm_m2": 10.4, "resistivity_times_mean_free_path_along_worst_axis_1e-16_ohm_m2": 15.8, "spin_polarisation_of_current_percent": -6}, "structure": {"cell": {"a": 3.104, "c": 9.359}, "sites": [["Ta", "1a", 0, 0, 0], ["Ta", "2g", 0, 0, 0.3239], ["Mo", "1d", 0.5, 0.5, 0.5], ["Mn", "2h", 0.5, 0.5, 0.1605]], "relaxed_in": "r²SCAN", "starting_structure": "a calculated one from the Alexandria database"}, "ground_state": {"method": "r²SCAN", "program": "dft", "energy_above_hull_meV_per_atom": 53, "magnetic_order": "ferromagnetic", "kind_of_order_is_decided_in_this_method": false}, "notes_on_the_results": {"notes": ["The plasma frequency is 5.21 eV in the ab plane and 3.94 along c, with a root mean square of 4.83.", "The resistivity times λ is 10.4 × 10⁻¹⁶ Ω m² in the ab plane and 15.8 along c, with a harmonic mean of 11.7.", "The mean plasma frequency is 3.30 eV for the majority spin and 3.52 eV for the minority spin, which add in squares. In these sums the two spins have 0.20 and 0.37 states per eV and atom, with root-mean-square velocities of 5.63 and 4.36 × 10⁵ m/s. With one relaxation time, the current's spin polarisation is 6%, in favour of the minority spin.", "The remaining notes are on the crystal's structure and ground state.", "The magnetic order is undecided, since the lowest states are too close to rank with confidence. DFT often gives a metal weak moments that the real one lacks, so this one's may not be real."]}, "run_times": {"this_property": ["r²SCAN single point with band energies (6 atoms, 968 k-points, bands at 98 k-points, spin-polarised): 49 s on 4 vCPUs (Intel Xeon).", "r²SCAN single point with band energies, 2 runs (6 atoms, 968 k-points, spin-polarised): 12 s (bands at 216 k-points) and 16 s (bands at 320 k-points) on 16 vCPUs.", "BoltzTraP2, band interpolation and Boltzmann transport, 2 runs (6 atoms): 13 s (11 bands, 98 irreducible k-points) and 16 s (10 bands, 216 irreducible k-points) on 4 vCPUs (AMD EPYC).", "Together these used 13 vCPU-minutes."]}}